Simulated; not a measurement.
{"material": "amorphous Si₀.₈Be₀.₂O₁.₈ on GaAs", "family": "amorphous insulators on silicon, germanium and other cubic channels", "design": {"channel": "GaAs", "host": "Si", "guest": "Be", "share": 0.2, "nitrogen": 0}, "what": "one periodic stack of amorphous Si₀.₈Be₀.₂O₁.₈ and GaAs(001), with two interfaces", "formula": "Be11Ga48As40O111Si44", "method": "A stack is periodic, with two abrupt interfaces on GaAs(001), and has no native oxide, interlayer, hydrogen or fixed charge. Both of the channel's faces end in Ga. The insulator has just enough extra anions to take the electrons of the faces' cut bonds. The insulator was melted and quenched between the faces by the learned potential PET-MAD, with every mass set to 25 u, under restraints that keep the channel whole, its back bonds free of anions, the anions apart and the film unpolarised. Then r²SCAN relaxed it for up to about eight steps at one k-point, with the channel's inner planes held, and lined up the two sides by the potentials at their atoms. The insulator's edges are medians over 6 cells of the glass alone, which PET-MAD quenched and r²SCAN relaxed. They are from PBE0 with 1/ε∞ of exact exchange, in one snapshot of PET-MAD's zero-point and 300 K vibrations. The channel's edges are HSE06's at r²SCAN's lattice, with the valence edge raised as spin–orbit coupling raises r²SCAN's. The code is our DFT code, but for the channel's lattice and spin–orbit shift and the glass's ε∞, which are VASP's.", "check_against_measurements": {"summary": "This method failed its check, against internal photoemission from one group on 12 channels and photoemission from seven groups on silicon. Between channels, a change in the insulator's conduction edge over the channel's valence edge was 0.68 eV off (root mean square), where 0.5 was allowed and predicting no change gives 0.70. A change of insulator was 0.69 eV off for electrons, against 0.64, and 0.87 for holes, against 0.92. Without silica, both were about twice as far off as predicting no change. Against internal photoemission, the conduction edges of insulators other than silica lay 0.5 eV too low on silicon, on average, and 0.5 eV too high on germanium. Barriers for holes were 0.7 eV too high on average, and Al₂O₃'s and HfO₂'s on silicon 0.9 to 2.3 eV too high. Nine of the alloy channels weren't compared, SiGe among them. The channel's gap, which the barrier for electrons subtracts, is unchecked, as are the density, the permittivity and the bonds.", "properties": {}}, "caveats": ["The potential feels no long-range field, and it sets where the ions near the interface end up, and so the interface's dipole. Melting eight pairs again in r²SCAN moved their mean barriers by up to 0.7 eV, and the standard errors leave that out.", "A stack has a gap if r²SCAN gives it over 0.3 eV at its one k-point. The others are averaged in, and the mean is unsound if they are the majority.", "By our own rule, a cell is partly crystallised if its cations' strongest Bragg peak is over half a perfect crystal's. Glassy ones have 0.15 to 0.4 of it, and some lie between.", "The hybrid's gaps of these glasses can miss those of real films by about 2 eV either way. Silica's is 9.9 eV against a measured 8.9 (Afanas'ev and Stesmans, 2000)."], "this_stack": {"electron_barrier_ev": 3.554, "hole_barrier_ev": 4.509, "r2scan_gap_at_one_k_point_ev": 1.643}, "mean_of_all_stacks": {"electron_barrier_ev": 4.207, "hole_barrier_ev": 3.854, "percent_with_a_gap": 90.0}, "partly_crystallised": false, "strongest_bragg_peak_of_the_cations": 0.185, "mean_atom_of_the_channel_faces": {"bonds_to_insulator_anions": 1.812, "bonds_to_insulator_cations": 0.125, "bonds_along_the_face": 0.0, "share_with_under_four_bonds": 0.25}, "largest_force_left_ev_angstrom": 0.105, "quench_ps": 13.8, "structure_from_learned_potential": {"lattice_angstrom": [[11.336, 0.0, 0.0], [0.0, 11.336, 0.0], [0.0, 0.0, 33.673]], "sites_fractional": [["Ga", 0.0345, 0.0248, 0.4076], ["Ga", 0.2225, 0.2216, 0.4244], ["Ga", 0.0213, 0.5223, 0.4219], ["Ga", 0.2523, 0.7297, 0.4235], ["Ga", 0.5024, 0.0067, 0.4191], ["Ga", 0.7927, 0.2468, 0.4279], ["Ga", 0.5256, 0.513, 0.4228], ["Ga", 0.7434, 0.7369, 0.4162], ["As", 0.1272, 0.375, 0.3813], ["As", 0.3781, 0.1369, 0.38], ["As", 0.1404, 0.8656, 0.3789], ["As", 0.3858, 0.6226, 0.3794], ["As", 0.6417, 0.368, 0.3849], ["As", 0.8759, 0.1243, 0.3757], ["As", 0.624, 0.875, 0.3775], ["As", 0.8809, 0.6227, 0.3785], ["Ga", 0.0035, 0.2564, 0.3365], ["Ga", 0.2588, 0.0046, 0.3376], ["Ga", 0.0037, 0.7524, 0.3368], ["Ga", 0.2526, 0.4989, 0.3384], ["Ga", 0.5059, 0.2576, 0.3389], ["Ga", 0.7475, 0.9976, 0.3357], ["Ga", 0.5004, 0.7511, 0.3361], ["Ga", 0.7506, 0.4953, 0.3382], ["As", 0.125, 0.125, 0.2946], ["As", 0.375, 0.375, 0.2946], ["As", 0.125, 0.625, 0.2946], ["As", 0.375, 0.875, 0.2946], ["As", 0.625, 0.125, 0.2946], ["As", 0.875, 0.375, 0.2946], ["As", 0.625, 0.625, 0.2946], ["As", 0.875, 0.875, 0.2946], ["Ga", 0.0, 0.0, 0.2525], ["Ga", 0.25, 0.25, 0.2525], ["Ga", 0.0, 0.5, 0.2525], ["Ga", 0.25, 0.75, 0.2525], ["Ga", 0.5, 0.0, 0.2525], ["Ga", 0.75, 0.25, 0.2525], ["Ga", 0.5, 0.5, 0.2525], ["Ga", 0.75, 0.75, 0.2525], ["As", 0.125, 0.375, 0.2104], ["As", 0.375, 0.125, 0.2104], ["As", 0.125, 0.875, 0.2104], ["As", 0.375, 0.625, 0.2104], ["As", 0.625, 0.375, 0.2104], ["As", 0.875, 0.125, 0.2104], ["As", 0.625, 0.875, 0.2104], ["As", 0.875, 0.625, 0.2104], ["Ga", 0.0, 0.25, 0.1683], ["Ga", 0.25, 0.0, 0.1683], ["Ga", 0.0, 0.75, 0.1683], ["Ga", 0.25, 0.5, 0.1683], ["Ga", 0.5, 0.25, 0.1683], ["Ga", 0.75, 0.0, 0.1683], ["Ga", 0.5, 0.75, 0.1683], ["Ga", 0.75, 0.5, 0.1683], ["As", 0.125, 0.125, 0.1262], ["As", 0.375, 0.375, 0.1262], ["As", 0.125, 0.625, 0.1262], ["As", 0.375, 0.875, 0.1262], ["As", 0.625, 0.125, 0.1262], ["As", 0.875, 0.375, 0.1262], ["As", 0.625, 0.625, 0.1262], ["As", 0.875, 0.875, 0.1262], ["Ga", 0.0046, 0.9934, 0.0848], ["Ga", 0.2448, 0.2596, 0.0837], ["Ga", 0.0038, 0.4982, 0.0852], ["Ga", 0.2493, 0.7554, 0.0833], ["Ga", 0.5014, 0.9969, 0.0837], ["Ga", 0.7453, 0.2545, 0.0869], ["Ga", 0.4976, 0.5014, 0.0837], ["Ga", 0.7475, 0.7538, 0.084], ["As", 0.1131, 0.3745, 0.0418], ["As", 0.371, 0.1269, 0.0456], ["As", 0.1332, 0.887, 0.037], ["As", 0.3726, 0.6287, 0.0407], ["As", 0.6253, 0.3733, 0.0407], ["As", 0.8807, 0.1326, 0.0511], ["As", 0.6423, 0.89, 0.0403], ["As", 0.8747, 0.6218, 0.041], ["Ga", 0.9837, 0.2241, 0.9954], ["Ga", 0.234, 0.0565, 0.9948], ["Ga", 0.0302, 0.7235, 0.0067], ["Ga", 0.2258, 0.5107, 0.0024], ["Ga", 0.5221, 0.215, 0.0048], ["Ga", 0.7577, 0.0605, 0.9999], ["Ga", 0.5371, 0.7326, 0.0112], ["Ga", 0.8029, 0.4439, 0.0079], ["O", 0.6379, 0.0393, 0.692], ["O", 0.6188, 0.3873, 0.6397], ["O", 0.7389, 0.5204, 0.7542], ["O", 0.0073, 0.5135, 0.4792], ["Si", 0.9242, 0.8224, 0.8901], ["Si", 0.9258, 0.1767, 0.6144], ["O", 0.4406, 0.4281, 0.4576], ["Si", 0.3074, 0.3338, 0.8631], ["Be", 0.7511, 0.7018, 0.658], ["O", 0.1158, 0.1128, 0.4401], ["O", 0.2583, 0.7361, 0.5823], ["O", 0.1212, 0.1569, 0.9818], ["O", 0.4455, 0.2445, 0.9553], ["O", 0.623, 0.6276, 0.6562], ["Si", 0.1406, 0.7109, 0.9303], ["Be", 0.7478, 0.6357, 0.8726], ["Si", 0.2974, 0.9857, 0.5555], ["O", 0.5173, 0.476, 0.953], ["O", 0.9602, 0.2177, 0.7664], ["O", 0.836, 0.425, 0.526], ["Si", 0.4627, 0.9736, 0.8658], ["Si", 0.327, 0.8081, 0.6161], ["Si", 0.0722, 0.586, 0.7074], ["Si", 0.6457, 0.7237, 0.4842], ["Si", 0.462, 0.5871, 0.8021], ["Si", 0.1492, 0.7788, 0.5539], ["Si", 0.4062, 0.8592, 0.4823], ["Si", 0.5428, 0.5763, 0.5428], ["Si", 0.7643, 0.3761, 0.6417], ["O", 0.3954, 0.3212, 0.8269], ["Si", 0.1122, 0.1624, 0.8688], ["Si", 0.89, 0.0943, 0.9148], ["O", 0.5889, 0.4577, 0.5192], ["O", 0.2011, 0.4297, 0.8602], ["O", 0.7645, 0.0807, 0.7558], ["Be", 0.5252, 0.3603, 0.8328], ["O", 0.8527, 0.9689, 0.6783], ["Be", 0.3008, 0.9081, 0.9268], ["O", 0.4702, 0.6908, 0.9171], ["O", 0.0062, 0.8338, 0.8501], ["O", 0.0849, 0.7296, 0.7127], ["O", 0.1184, 0.9164, 0.7856], ["O", 0.4038, 0.3312, 0.5289], ["Si", 0.8872, 0.7554, 0.5803], ["O", 0.4046, 0.2855, 0.6069], ["O", 0.8113, 0.7458, 0.8836], ["Si", 0.6718, 0.111, 0.4912], ["O", 0.944, 0.4179, 0.8039], ["Si", 0.8772, 0.5003, 0.5649], ["Si", 0.2118, 0.5041, 0.7744], ["O", 0.8047, 0.4172, 0.6856], ["Be", 0.5915, 0.5218, 0.628], ["Si", 0.7495, 0.2586, 0.8615], ["O", 0.6037, 0.0341, 0.4591], ["O", 0.0157, 0.2625, 0.5932], ["Si", 0.1337, 0.5533, 0.8559], ["O", 0.2762, 0.0723, 0.7634], ["O", 0.1514, 0.5879, 0.8092], ["O", 0.5307, 0.6834, 0.7749], ["Si", 0.1602, 0.8202, 0.6858], ["O", 0.2611, 0.2829, 0.4718], ["O", 0.174, 0.9191, 0.5441], ["O", 0.6949, 0.0453, 0.5343], ["Si", 0.7676, 0.0019, 0.5726], ["Be", 0.4252, 0.1146, 0.9336], ["O", 0.782, 0.5605, 0.8328], ["O", 0.9945, 0.5418, 0.8669], ["O", 0.4641, 0.7754, 0.6255], ["Si", 0.0341, 0.3129, 0.793], ["O", 0.7778, 0.1577, 0.8947], ["O", 0.418, 0.66, 0.8419], ["O", 0.4873, 0.767, 0.7042], ["Si", 0.5727, 0.5981, 0.9343], ["O", 0.5404, 0.817, 0.4821], ["O", 0.5476, 0.8551, 0.8589], ["O", 0.7942, 0.1579, 0.4729], ["O", 0.5212, 0.0854, 0.7582], ["O", 0.8074, 0.8655, 0.567], ["O", 0.0186, 0.4765, 0.5692], ["O", 0.3589, 0.8743, 0.8849], ["O", 0.1328, 0.6331, 0.4399], ["Si", 0.9917, 0.0087, 0.6792], ["Si", 0.1677, 0.9877, 0.7474], ["O", 0.8119, 0.2448, 0.633], ["Si", 0.0717, 0.346, 0.5599], ["O", 0.8887, 0.3623, 0.4481], ["O", 0.1922, 0.5397, 0.7283], ["O", 0.3296, 0.9447, 0.6012], ["Si", 0.329, 0.2645, 0.5679], ["O", 0.4178, 0.6225, 0.5297], ["Be", 0.5367, 0.3124, 0.6083], ["O", 0.3203, 0.7442, 0.4745], ["O", 0.4131, 0.8823, 0.7689], ["O", 0.6166, 0.1049, 0.9836], ["O", 0.3276, 0.024, 0.95], ["O", 0.2272, 0.8128, 0.9443], ["O", 0.1267, 0.0276, 0.8536], ["O", 0.5641, 0.4892, 0.8117], ["Si", 0.6416, 0.0263, 0.7403], ["O", 0.0664, 0.9, 0.6611], ["O", 0.1256, 0.6273, 0.9724], ["O", 0.3898, 0.9329, 0.5234], ["O", 0.4927, 0.0664, 0.8988], ["O", 0.6444, 0.6694, 0.528], ["O", 0.6627, 0.5738, 0.8999], ["O", 0.8123, 0.4662, 0.6069], ["O", 0.2415, 0.2141, 0.8806], ["Si", 0.8619, 0.1302, 0.787], ["O", 0.0256, 0.7814, 0.5776], ["O", 0.3931, 0.3873, 0.897], ["O", 0.8772, 0.102, 0.9634], ["O", 0.1565, 0.3703, 0.7773], ["O", 0.6356, 0.885, 0.7509], ["Be", 0.3023, 0.6361, 0.5085], ["O", 0.1557, 0.6832, 0.5191], ["O", 0.2593, 0.7717, 0.6565], ["O", 0.3522, 0.5237, 0.7812], ["O", 0.6745, 0.828, 0.6627], ["O", 0.9993, 0.1224, 0.6513], ["O", 0.8582, 0.7209, 0.6267], ["Si", 0.9356, 0.3938, 0.4921], ["Si", 0.7194, 0.9684, 0.6607], ["Si", 0.5594, 0.3239, 0.5294], ["O", 0.6171, 0.299, 0.8576], ["O", 0.042, 0.5729, 0.661], ["O", 0.3766, 0.9339, 0.443], ["Si", 0.3333, 0.3949, 0.4856], ["O", 0.2958, 0.4192, 0.9668], ["O", 0.4165, 0.0348, 0.8259], ["Si", 0.8901, 0.4705, 0.8441], ["Be", 0.1269, 0.5857, 0.4859], ["O", 0.8585, 0.6377, 0.5558], ["Si", 0.5489, 0.7495, 0.6619], ["O", 0.7903, 0.206, 0.8188], ["O", 0.9265, 0.0215, 0.81], ["Si", 0.4509, 0.7567, 0.8751], ["O", 0.768, 0.7797, 0.4682], ["O", 0.6036, 0.2798, 0.5713], ["O", 0.211, 0.3427, 0.5661], ["O", 0.6962, 0.0079, 0.6155], ["O", 0.2503, 0.5077, 0.4947], ["O", 0.0139, 0.1598, 0.9038], ["Si", 0.0424, 0.949, 0.8244], ["O", 0.0287, 0.3086, 0.5155], ["O", 0.2326, 0.9022, 0.7164], ["O", 0.9664, 0.5236, 0.7329], ["O", 0.5449, 0.5479, 0.5889], ["O", 0.0067, 0.7631, 0.9265], ["Si", 0.8286, 0.5228, 0.7182], ["O", 0.1833, 0.6427, 0.8906], ["O", 0.6257, 0.6288, 0.4456], ["O", 0.5898, 0.2289, 0.4963], ["O", 0.8939, 0.9556, 0.9043], ["Si", 0.405, 0.0235, 0.7782], ["Be", 0.6968, 0.5256, 0.7964], ["Si", 0.5173, 0.8033, 0.7498], ["O", 0.8305, 0.6428, 0.6901], ["O", 0.052, 0.0382, 0.7227], ["Si", 0.4118, 0.3831, 0.9434], ["O", 0.0625, 0.2415, 0.8332], ["O", 0.8974, 0.3547, 0.9797], ["O", 0.8389, 0.3679, 0.8722], ["Be", 0.9297, 0.6404, 0.6556], ["O", 0.6251, 0.6635, 0.9737], ["O", 0.8834, 0.0805, 0.5821], ["O", 0.2995, 0.1285, 0.5561]]}, "structure_after_r2scan": {"lattice_angstrom": [[11.336, 0.0, 0.0], [0.0, 11.336, 0.0], [0.0, 0.0, 33.673]], "sites_fractional": [["Ga", 0.029, 0.0213, 0.4066], ["Ga", 0.2181, 0.2212, 0.4225], ["Ga", 0.017, 0.5201, 0.4199], ["Ga", 0.2471, 0.7286, 0.4219], ["Ga", 0.4959, 0.0035, 0.4181], ["Ga", 0.7865, 0.2436, 0.4259], ["Ga", 0.522, 0.5109, 0.4216], ["Ga", 0.7406, 0.7353, 0.4157], ["As", 0.1243, 0.3743, 0.3802], ["As", 0.3754, 0.1366, 0.3794], ["As", 0.1365, 0.8643, 0.3779], ["As", 0.3836, 0.6219, 0.3788], ["As", 0.6382, 0.3662, 0.3842], ["As", 0.8734, 0.1229, 0.3743], ["As", 0.6221, 0.8742, 0.3775], ["As", 0.8772, 0.6223, 0.3777], ["Ga", 0.0023, 0.2546, 0.336], ["Ga", 0.257, 0.0037, 0.3374], ["Ga", 0.0012, 0.7508, 0.3363], ["Ga", 0.2516, 0.4982, 0.338], ["Ga", 0.5045, 0.2562, 0.3383], ["Ga", 0.7457, 0.9957, 0.3353], ["Ga", 0.4991, 0.7498, 0.336], ["Ga", 0.748, 0.4937, 0.3378], ["As", 0.125, 0.125, 0.2946], ["As", 0.375, 0.375, 0.2946], ["As", 0.125, 0.625, 0.2946], ["As", 0.375, 0.875, 0.2946], ["As", 0.625, 0.125, 0.2946], ["As", 0.875, 0.375, 0.2946], ["As", 0.625, 0.625, 0.2946], ["As", 0.875, 0.875, 0.2946], ["Ga", 0.0, 0.0, 0.2525], ["Ga", 0.25, 0.25, 0.2525], ["Ga", 0.0, 0.5, 0.2525], ["Ga", 0.25, 0.75, 0.2525], ["Ga", 0.5, 0.0, 0.2525], ["Ga", 0.75, 0.25, 0.2525], ["Ga", 0.5, 0.5, 0.2525], ["Ga", 0.75, 0.75, 0.2525], ["As", 0.125, 0.375, 0.2104], ["As", 0.375, 0.125, 0.2104], ["As", 0.125, 0.875, 0.2104], ["As", 0.375, 0.625, 0.2104], ["As", 0.625, 0.375, 0.2104], ["As", 0.875, 0.125, 0.2104], ["As", 0.625, 0.875, 0.2104], ["As", 0.875, 0.625, 0.2104], ["Ga", 0.0, 0.25, 0.1683], ["Ga", 0.25, 0.0, 0.1683], ["Ga", 0.0, 0.75, 0.1683], ["Ga", 0.25, 0.5, 0.1683], ["Ga", 0.5, 0.25, 0.1683], ["Ga", 0.75, 0.0, 0.1683], ["Ga", 0.5, 0.75, 0.1683], ["Ga", 0.75, 0.5, 0.1683], ["As", 0.125, 0.125, 0.1262], ["As", 0.375, 0.375, 0.1262], ["As", 0.125, 0.625, 0.1262], ["As", 0.375, 0.875, 0.1262], ["As", 0.625, 0.125, 0.1262], ["As", 0.875, 0.375, 0.1262], ["As", 0.625, 0.625, 0.1262], ["As", 0.875, 0.875, 0.1262], ["Ga", 0.0038, 0.9939, 0.0846], ["Ga", 0.2445, 0.2591, 0.0837], ["Ga", 0.0041, 0.4967, 0.085], ["Ga", 0.2507, 0.7531, 0.083], ["Ga", 0.5003, 0.9972, 0.0835], ["Ga", 0.7453, 0.2543, 0.0863], ["Ga", 0.4967, 0.5016, 0.0831], ["Ga", 0.7481, 0.7523, 0.0838], ["As", 0.1091, 0.369, 0.0407], ["As", 0.3678, 0.1253, 0.0447], ["As", 0.1329, 0.8857, 0.0372], ["As", 0.3674, 0.6239, 0.0387], ["As", 0.6234, 0.3719, 0.0394], ["As", 0.877, 0.1294, 0.0496], ["As", 0.6396, 0.8862, 0.0393], ["As", 0.8715, 0.6167, 0.0404], ["Ga", 0.9766, 0.2154, 0.9926], ["Ga", 0.2278, 0.0532, 0.9943], ["Ga", 0.028, 0.7212, 0.0085], ["Ga", 0.2168, 0.5067, 0.9999], ["Ga", 0.5181, 0.2145, 0.0037], ["Ga", 0.7492, 0.0527, 0.9994], ["Ga", 0.5325, 0.7287, 0.0099], ["Ga", 0.8018, 0.4381, 0.0061], ["O", 0.6224, 0.0363, 0.6902], ["O", 0.6097, 0.3844, 0.6378], ["O", 0.7218, 0.5177, 0.7522], ["O", 0.001, 0.5108, 0.477], ["Si", 0.9086, 0.8165, 0.8868], ["Si", 0.917, 0.1738, 0.6132], ["O", 0.4308, 0.4249, 0.4544], ["Si", 0.2949, 0.3257, 0.8611], ["Be", 0.7378, 0.7007, 0.656], ["O", 0.1117, 0.1125, 0.4373], ["O", 0.2433, 0.7329, 0.5805], ["O", 0.1143, 0.1499, 0.9784], ["O", 0.4326, 0.2417, 0.9551], ["O", 0.6106, 0.6252, 0.6542], ["Si", 0.1238, 0.7086, 0.9288], ["Be", 0.7309, 0.6304, 0.8701], ["Si", 0.2907, 0.981, 0.553], ["O", 0.5019, 0.4729, 0.9508], ["O", 0.9449, 0.2134, 0.7637], ["O", 0.8276, 0.4247, 0.5242], ["Si", 0.449, 0.9711, 0.8649], ["Si", 0.313, 0.804, 0.6142], ["Si", 0.0582, 0.5855, 0.7067], ["Si", 0.6405, 0.7206, 0.4829], ["Si", 0.447, 0.5843, 0.8011], ["Si", 0.137, 0.7776, 0.5514], ["Si", 0.3999, 0.8551, 0.4802], ["Si", 0.5326, 0.5776, 0.5416], ["Si", 0.755, 0.3745, 0.6401], ["O", 0.3797, 0.3157, 0.8237], ["Si", 0.0966, 0.1557, 0.8663], ["Si", 0.8747, 0.0874, 0.913], ["O", 0.5763, 0.4615, 0.5161], ["O", 0.1907, 0.4246, 0.8593], ["O", 0.7483, 0.079, 0.7537], ["Be", 0.5094, 0.3549, 0.8305], ["O", 0.8383, 0.967, 0.6758], ["Be", 0.287, 0.9062, 0.926], ["O", 0.454, 0.689, 0.9164], ["O", 0.9904, 0.8255, 0.8465], ["O", 0.0719, 0.729, 0.7113], ["O", 0.1085, 0.9073, 0.7832], ["O", 0.3978, 0.3275, 0.526], ["Si", 0.8756, 0.7543, 0.5786], ["O", 0.3975, 0.282, 0.6038], ["O", 0.7949, 0.7407, 0.8801], ["Si", 0.6659, 0.111, 0.4894], ["O", 0.9263, 0.4114, 0.8018], ["Si", 0.8696, 0.4979, 0.5635], ["Si", 0.1964, 0.5004, 0.7736], ["O", 0.7941, 0.4165, 0.684], ["Be", 0.5806, 0.5184, 0.6266], ["Si", 0.7353, 0.2512, 0.8599], ["O", 0.5877, 0.0342, 0.4603], ["O", 0.0082, 0.2562, 0.591], ["Si", 0.1202, 0.5467, 0.8555], ["O", 0.2617, 0.0687, 0.7618], ["O", 0.1358, 0.5823, 0.8086], ["O", 0.515, 0.6798, 0.7732], ["Si", 0.1462, 0.8186, 0.6838], ["O", 0.2515, 0.2823, 0.4702], ["O", 0.167, 0.9164, 0.5406], ["O", 0.6876, 0.0481, 0.5331], ["Si", 0.7566, 0.0002, 0.5715], ["Be", 0.4159, 0.1109, 0.9335], ["O", 0.7674, 0.5546, 0.8308], ["O", 0.9806, 0.5324, 0.8655], ["O", 0.4496, 0.7689, 0.6236], ["Si", 0.018, 0.3077, 0.7909], ["O", 0.7615, 0.1536, 0.8943], ["O", 0.4049, 0.6577, 0.8408], ["O", 0.4733, 0.7636, 0.7024], ["Si", 0.5575, 0.595, 0.9326], ["O", 0.5331, 0.8103, 0.4772], ["O", 0.5335, 0.8523, 0.8578], ["O", 0.789, 0.1464, 0.469], ["O", 0.5051, 0.0814, 0.7563], ["O", 0.7932, 0.8629, 0.5654], ["O", 0.0106, 0.4717, 0.5678], ["O", 0.3448, 0.8724, 0.8837], ["O", 0.1281, 0.6301, 0.4376], ["Si", 0.9779, 0.0055, 0.6778], ["Si", 0.1548, 0.9829, 0.7456], ["O", 0.8032, 0.2438, 0.6309], ["Si", 0.0631, 0.341, 0.5579], ["O", 0.8786, 0.3597, 0.4469], ["O", 0.1774, 0.5381, 0.7276], ["O", 0.3184, 0.9402, 0.599], ["Si", 0.3224, 0.2602, 0.5649], ["O", 0.4076, 0.6264, 0.5299], ["Be", 0.5291, 0.3111, 0.6057], ["O", 0.3124, 0.7411, 0.4733], ["O", 0.3976, 0.8788, 0.7669], ["O", 0.6119, 0.1059, 0.9816], ["O", 0.3203, 0.0191, 0.9494], ["O", 0.208, 0.8133, 0.9418], ["O", 0.1102, 0.0215, 0.8505], ["O", 0.5485, 0.4852, 0.8098], ["Si", 0.6259, 0.0232, 0.7386], ["O", 0.0513, 0.8968, 0.6589], ["O", 0.1133, 0.6266, 0.9712], ["O", 0.3855, 0.9263, 0.5219], ["O", 0.4798, 0.0657, 0.8972], ["O", 0.6345, 0.6712, 0.5273], ["O", 0.6416, 0.5717, 0.8963], ["O", 0.8037, 0.4646, 0.6054], ["O", 0.2264, 0.2066, 0.8775], ["Si", 0.849, 0.1238, 0.7847], ["O", 0.0128, 0.7854, 0.5748], ["O", 0.3858, 0.3727, 0.8944], ["O", 0.8676, 0.0898, 0.9615], ["O", 0.1398, 0.367, 0.7752], ["O", 0.6207, 0.8815, 0.7488], ["Be", 0.2943, 0.6355, 0.5071], ["O", 0.1432, 0.682, 0.5168], ["O", 0.2439, 0.7684, 0.6543], ["O", 0.3367, 0.5213, 0.7802], ["O", 0.6598, 0.826, 0.6601], ["O", 0.9887, 0.1204, 0.6505], ["O", 0.8459, 0.7191, 0.6249], ["Si", 0.9272, 0.3928, 0.4902], ["Si", 0.7046, 0.9667, 0.6589], ["Si", 0.5537, 0.3264, 0.5267], ["O", 0.6038, 0.2908, 0.8529], ["O", 0.0279, 0.5717, 0.6602], ["O", 0.3686, 0.929, 0.4408], ["Si", 0.3256, 0.3934, 0.4835], ["O", 0.2776, 0.4207, 0.9608], ["O", 0.4027, 0.0303, 0.8246], ["Si", 0.8751, 0.4641, 0.8425], ["Be", 0.12, 0.584, 0.4836], ["O", 0.8511, 0.6353, 0.5542], ["Si", 0.535, 0.746, 0.6602], ["O", 0.7823, 0.1947, 0.8186], ["O", 0.9148, 0.0115, 0.8047], ["Si", 0.4368, 0.7543, 0.8744], ["O", 0.7634, 0.778, 0.4679], ["O", 0.5975, 0.2829, 0.5686], ["O", 0.2029, 0.3358, 0.5627], ["O", 0.682, 0.0071, 0.6137], ["O", 0.2444, 0.5072, 0.4932], ["O", 0.9977, 0.1539, 0.9011], ["Si", 0.0288, 0.9405, 0.8214], ["O", 0.0185, 0.3056, 0.5135], ["O", 0.2203, 0.9022, 0.7133], ["O", 0.951, 0.5253, 0.7319], ["O", 0.5365, 0.5419, 0.5871], ["O", 0.9901, 0.7581, 0.9228], ["Si", 0.8139, 0.5222, 0.7169], ["O", 0.1683, 0.6378, 0.8896], ["O", 0.6253, 0.624, 0.4444], ["O", 0.5943, 0.2365, 0.4933], ["O", 0.8779, 0.9512, 0.8993], ["Si", 0.3899, 0.0197, 0.777], ["Be", 0.6811, 0.5204, 0.7949], ["Si", 0.5022, 0.7999, 0.7483], ["O", 0.8153, 0.6422, 0.6886], ["O", 0.0374, 0.032, 0.7214], ["Si", 0.3981, 0.3782, 0.9412], ["O", 0.0478, 0.2354, 0.8307], ["O", 0.8922, 0.3471, 0.977], ["O", 0.8229, 0.3619, 0.8704], ["Be", 0.9158, 0.639, 0.6546], ["O", 0.6156, 0.6596, 0.9711], ["O", 0.8742, 0.075, 0.5819], ["O", 0.2957, 0.1237, 0.5528]]}, "definitions": "The barrier for holes is the channel's valence edge less the insulator's, and that for electrons is the insulator's conduction edge less the channel's. By our own rule, the glass's valence edge passes over one filled level for every 20 anions, which in oxides usually puts it 0.2 to 0.7 eV under the highest, and with nitrogen can put it further. Its conduction edge passes over up to as many empty levels that are spread over fewer than ten atoms.", "run_times": ["r²SCAN and HSE06 on the channel's crystal in our DFT code (8 atoms): 46 s on 16 vCPUs (Intel Xeon).", "melt, quench and vibrations of the glass with PET-MAD, 6 runs (126 atoms): 2,245 to 2,468 s each on 4 vCPUs (AMD EPYC).", "r²SCAN relaxation of the glass in our DFT code, 6 runs (126 atoms): 110 to 371 s each on 16 vCPUs (AMD EPYC).", "levels of the glass in our DFT code, once with HSE06 and twice with dielectric-dependent PBE0, 6 runs (126 atoms): 200 to 376 s each on 16 vCPUs (AMD EPYC, Intel Xeon).", "melt and quench of the insulator on the channel with PET-MAD, 10 runs (254 atoms): 1,290 to 2,238 s each on 16 vCPUs (AMD EPYC).", "r²SCAN relaxation of the stack in our DFT code, 10 runs (254 atoms): 212 to 750 s each on 16 vCPUs (AMD EPYC, Intel Xeon)."]}